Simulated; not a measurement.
{"formula": "LaAlSe3", "space_group": "C2/m", "property": "band gap under pressure", "method": {"name": "r²SCAN+rVV10, from cells of slightly less and more volume with the shape and atoms relaxed, at 0 K", "program": "dft", "known_error": "In our tests of r²SCAN on nine mostly stiff crystals without moments, the gap's dE/d ln V was on average 1.0 eV from the measured one and its dE/dP 7 meV per GPa, though a soft crystal's error per GPa can be many times that."}, "notes": ["The remaining notes are on the crystal's structure and ground state.", "The gap in r²SCAN+rVV10 is typically 20 to 30% too narrow, by our tests."], "values": {"gap_slope_with_pressure_meV_per_GPa": -40.4, "gap_slope_with_log_volume_eV": 2.2, "least_direct_gap_slope_with_log_volume_eV": 2.24, "hydrostatic_bulk_modulus_GPa": 54.4}, "structure": {"cell": {"a": 12.693, "b": 9.212, "c": 4.483, "beta": 90.7}, "sites": [["La", "4i", 0.2293, 0, 0.755], ["Al", "4g", 0, 0.3173, 0], ["Se", "4i", 0.3974, 0, 0.2526], ["Se", "8j", 0.1376, 0.1969, 0.2521]], "relaxed_in": "r²SCAN+rVV10", "starting_structure": "a calculated one from the Alexandria database"}, "ground_state": {"method": "r²SCAN+rVV10", "program": "dft", "energy_above_hull_meV_per_atom": 61, "band_gap_eV": 1.51, "magnetic_order": "none"}, "notes_on_the_results": {"notes": ["With 2% less and more volume (steps of 0.02 in ln V), and the shape and atoms relaxed, the pressure changes by +1.14 and −1.04 GPa, which is a bulk modulus of 54.4 GPa. Each 1% of volume changes a by 0.39%, b by 0.21% and c by 0.40%, and the angles too.", "The r²SCAN+rVV10 gap changes by −45 meV when squeezed and by +43 meV when stretched, so dE/d ln V is 2.20 eV and dE/dP is −40.4 meV per GPa.", "The least direct gap changes by −45 meV when squeezed and by +44 meV when stretched, so its dE/d ln V is 2.24 eV and its dE/dP is −41.2 meV per GPa."]}, "run_times": {"this_property": ["r²SCAN+rVV10 relaxation in a fixed cell, 9 runs (10 atoms, 144 k-points): from 12 s (3 steps) to 20 s (4 steps) on 16 vCPUs (AMD EPYC), summing to 2.3 min.", "r²SCAN+rVV10 single point with band energies, 3 runs (10 atoms, bands at 39 k-points): from 14 s (40 k-points) to 15 s (36 k-points) on 4 vCPUs (AMD EPYC), summing to 43 s.", "Together these used 39 vCPU-minutes."]}}